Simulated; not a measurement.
{"formula": "C13H18BF4NO2", "space_group": "P2_1", "property": "orbital make-up of the electronic states", "method": {"name": "r²SCAN+rVV10, with Löwdin's projections of the states", "program": "our DFT code", "known_error": "In our tests on 61 crystals, our DFT code and VASP agreed within 0.05 eV on a centre and 1 point on a share nine times in ten, but another choice of orbitals often changes a share by 10 to 60% of itself, and typically moves a centre by 0.1 eV, or by 0.3 for an early metal's d and 0.7 for a metal's p."}, "notes": ["Our DFT code projects the states on free atoms' orbitals, made orthogonal by Löwdin's method, and our own script averages over energy, so counts and shares are approximate.", "A shell's centre is the mean energy of the middle 80% of its filled states, over all its element's atoms, and its marks are the means around their 10% and 90% points. Its count includes its share of the bonds, so a formally empty shell has one too.", "What a shell has below the lowest energy that is counted, as in the 2s bands of N, O and F, is left out, so its count can be short.", "Energies are from the valence-band top, and states are counted down to −12 eV. A shell may have gaps between its marks, so its centre is a mean and needn't be a level. Weight in a distant band can pull a mark far out, and the centre too.", "The shares of the highest filled and the lowest empty state are means over any states that are degenerate with them. Those within 0.3 eV can differ, since a flatter band nearby can outweigh that state.", "The rest of the states lies in shells that aren't named, such as most elements' outer s, or in no orbital, as between the atoms.", "The remaining notes are on the crystal's structure and ground state.", "In a crystal of molecules, the gap in r²SCAN+rVV10 was typically 35 to 45% narrower than by G₀W₀ in our tests."], "values": {"filled_shells": {"C 2p": {"electrons_per_atom": 2.8, "centre_eV": -4.23, "lower_mark_eV": -8.5, "upper_mark_eV": -1.0}, "H 1s": {"electrons_per_atom": 0.6, "centre_eV": -5.1, "lower_mark_eV": -9.2, "upper_mark_eV": -2.1}, "B 2p": {"electrons_per_atom": 0.8, "centre_eV": -6.61, "lower_mark_eV": -7.1, "upper_mark_eV": -5.7}, "O 2p": {"electrons_per_atom": 4.4, "centre_eV": -3.59, "lower_mark_eV": -7.2, "upper_mark_eV": -0.8}, "N 2p": {"electrons_per_atom": 3.8, "centre_eV": -7.76, "lower_mark_eV": -9.5, "upper_mark_eV": -4.5}, "F 2p": {"electrons_per_atom": 5.6, "centre_eV": -4.42, "lower_mark_eV": -7.3, "upper_mark_eV": -2.8}}, "shares_within_0.3_eV_of_the_valence_band_top_percent": {"C 2p": 97, "O 2p": 1, "H 1s": 1, "the rest": 1}, "shares_within_0.3_eV_of_the_conduction_band_bottom_percent": {"C 2p": 86, "O 2p": 4, "H 1s": 2, "the rest": 8}, "shares_of_the_highest_filled_state_percent": {"C 2p": 97, "O 2p": 1, "the rest": 1}, "shares_of_the_lowest_empty_state_percent": {"C 2p": 86, "O 2p": 4, "H 1s": 2, "the rest": 8}}, "structure": {"cell": {"a": 5.472, "b": 7.37, "c": 17.045, "beta": 90.89}, "sites": [["C", "2a", 0.0242, 0, 0.2865], ["C", "2a", 0.0001, 0.7884, 0.9445], ["C", "2a", 0.0097, 0.2841, 0.3479], ["C", "2a", -0.0013, 0.7352, 0.8663], ["C", "2a", 0.0697, 0.088, 0.3667], ["C", "2a", 0.1959, 0.743, 0.9937], ["C", "2a", 0.1933, 0.6369, 0.8355], ["C", "2a", 0.2049, 0.5959, 0.7491], ["C", "2a", 0.2322, 0.7714, 0.6969], ["C", "2a", 0.291, 0.945, 0.7393], ["C", "2a", 0.3882, 0.6413, 0.9643], ["C", "2a", 0.386, 0.5889, 0.8859], ["C", "2a", 0.417, 0.6091, 0.1881], ["H", "2a", 0.0026, 0.354, 0.7103], ["H", "2a", 0.0416, 1.0364, 0.599], ["H", "2a", 0.0588, 0.5351, 0.5903], ["H", "2a", 0.1511, 0.3663, 0.0328], ["H", "2a", 0.137, 0.8645, 0.5445], ["H", "2a", 0.155, 0.2725, 0.1713], ["H", "2a", 0.1491, 0.3431, 0.3105], ["H", "2a", 0.1602, 0.4058, 0.4473], ["H", "2a", 0.182, 0.0251, 0.2494], ["H", "2a", 0.1964, 0.7864, 0.0545], ["H", "2a", 0.2547, 0.0675, 0.3893], ["H", "2a", 0.2325, 0.5857, 0.1659], ["H", "2a", 0.3791, 0.7462, 0.6555], ["H", "2a", 0.3645, 0.511, 0.7391], ["H", "2a", 0.4206, 0.7216, 0.2295], ["H", "2a", 0.456, 0.1346, 0.8593], ["H", "2a", 0.461, 0.0128, 0.137], ["H", "2a", 0.4587, 0.1028, 0.9981], ["B", "2a", 0.4986, 0.1994, 0.5722], ["O", "2a", 0.1515, 0.0725, 0.7433], ["O", "2a", 0.4854, 0.4443, 0.2285], ["N", "2a", 0.0038, 0.9061, 0.5825], ["F", "2a", 0.2804, 0.2294, 0.5296], ["F", "2a", 0.2985, 0.7319, 0.476], ["F", "2a", 0.4921, 0.5154, 0.4056], ["F", "2a", 0.4931, 0.81, 0.3624]], "relaxed_in": "r²SCAN+rVV10", "starting_structure": "a measured one from the Crystallography Open Database"}, "ground_state": {"method": "r²SCAN+rVV10", "program": "our DFT code", "energy_above_hull_meV_per_atom": 127, "magnetic_order": "none"}, "notes_on_the_results": {"notes": ["The remaining notes are on the crystal's structure and ground state.", "Its volume ends 5% smaller than in the measured structure from which it began. The calculation leaves out thermal and zero-point expansion."]}, "run_times": {"this_property": ["Our DFT code, r²SCAN+rVV10 single point with density of states (78 atoms, 60 k-points, 320-point k-mesh for the density of states): 7.1 min on 16 vCPUs (Intel Xeon)."]}}